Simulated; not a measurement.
{"formula": "NdCo5P3", "space_group": "Pnma", "property": "Bader charges", "method": {"name": "r²SCAN, with Bader's analysis of the density", "program": "our DFT code", "known_error": "In our tests on ten compounds of lanthanides with 4f in the core, our DFT code's charge on the lanthanide was 0.03 to 0.08 e higher than VASP's, and no other element's differed by more."}, "notes": ["Sites are numbered by element in the order of the structure's list, and are given only where an element's atoms differ by 0.05 e or more.", "A Bader charge is not an oxidation state: in a salt it's usually smaller, and in an alloy it also counts how the atoms share the space.", "Our own script averages the atoms' charges, and gives any maximum of the density on a bond between two like atoms of a non-metal or metalloid to those atoms.", "Electrons between the atoms, as in an electride, count as an atom's unless the density has a maximum there.", "The remaining notes are on the crystal's structure and ground state.", "Nd is calculated as trivalent, with its 4f electrons held in the core, so their moment and levels are left out. Its PAW file is pslibrary's, regenerated with an added f projector that was set by agreement with VASP.", "r²SCAN can give a metal moments that are too large, or that the real one lacks, and can choose the wrong order."], "structure": {"cell": {"a": 11.749, "b": 3.699, "c": 10.33}, "sites": [["Nd", "4c", 0.2009, 0.25, 0.0829], ["Co", "4c", 0.1754, 0.25, 0.7805], ["Co", "4c", 0.1963, 0.25, 0.3833], ["Co", "4c", 0.4334, 0.25, 0.9685], ["Co", "4c", 0.4899, 0.25, 0.2087], ["Co", "4c", 0.4898, 0.25, 0.5959], ["P", "4c", 0.1105, 0.25, 0.5823], ["P", "4c", 0.3678, 0.25, 0.7765], ["P", "4c", 0.3944, 0.25, 0.3942]], "relaxed_in": "r²SCAN", "starting_structure": "a calculated one from the Materials Project"}, "values": {"mean_charges_e": {"Nd": 1.53, "Co": 0.12, "P": -0.72}, "charges_of_unlike_sites_e": {"Co1": 0.1, "Co2": 0.05, "Co3": 0.03, "Co4": 0.39, "Co5": 0.05, "P1": -0.65, "P2": -0.73, "P3": -0.77}, "mean_basin_volumes_Å3": {"Nd": 16.2, "Co": 10.6, "P": 14.3}}, "ground_state": {"method": "r²SCAN", "program": "our DFT code", "energy_above_hull_meV_per_atom": 0, "magnetic_order_without_4f_moments": "antiferromagnetic"}, "run_times": {"this_property": ["Our DFT code, r²SCAN single point with Bader charges (72 atoms, 112 k-points, spin-polarised): 43 min on 16 vCPUs (Intel Xeon)."]}}